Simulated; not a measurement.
{"material": "amorphous SiO₂/largely crystalline HfO₂ with an oxide layer of 75% Zr and 25% Y", "family": "dipole layers between amorphous silica and largely crystalline hafnia", "design": {"dopant": "Y", "codopant": "Zr", "share": 75}, "added_cations_1e14_per_cm2": {"Y": 1.81, "Zr": 5.44}, "method": "Learned potentials made this structure. NEP89 quenched the two films, and PET-MAD relaxed them, and then, with every mass set to 25 u, melted the middle of the stack at 5000 K, held it at 3200 K for 4.5 ps, cooled it to 1400 K in 9 ps and then to 100 K, and relaxed it. r²SCAN at 500 eV (PAW, Γ point, dipole correction) then relaxed it for up to 12 steps, towards 0.12 eV/Å. Atoms tagged 0 stayed where the potentials put them, and those tagged 2 moved as one body. The undoped stacks' and crystalline oxides' values were calculated beforehand in the DFT code, with the same PAW files. A threshold shift is the vacuum step of a blank, which is the same stack with a layer of HfO₂, less this stack's.", "check_against_measurements": "This method missed its check: for six elements, differences between mean shifts were 0.32 V off, where 0.25 was allowed and predicting no change gives 0.44. That supports a large change's direction, and not its size. The other quantities are unchecked. Measured with Y alone, in other stacks: −0.14 V for 0.1 nm of its oxide, and −0.22 V for 0.7 nm (Zheng et al., IEEE Transactions on Electron Devices, 2022). No measured shift was compared for Zr.", "limits": "There is no silicon channel, gate metal or fixed charge, and the layer was put at the interface by hand. The potentials have no explicit long-range electrostatics. PET-MAD's energies favour large dipoles more than r²SCAN's do, so it probably exaggerates differences between layers. The slab's free faces can set its gap. The melt's height is fixed by an assumed volume for each oxide, which the added thickness mostly repeats.", "note": "This is one small glass. Its step scatters from glass to glass by 0.6 to 1.2 V, depending on the layer, so only the mean of many is a prediction. A state's shares are as the DFT code divides it among the atoms, and another division would give other shares.", "zero_of_the_shifts": "The blank only adds HfO₂ to HfO₂, which should shift nothing, yet its vacuum step lies 0.26 ± 0.05 V from that of the stack with no layer, for an unknown cause. So the zero of these shifts is unsure by about that much, and those from the blank were mostly more negative than the measured ones. This layer's mean shift is negative from the blank and positive from the stack with no layer, so the calculation doesn't show which way it moves a threshold.", "threshold_shift_of_all_cells_V": {"mean": -0.12, "standard_error": 0.061, "cells": 127, "mean_from_the_stack_with_no_layer": 0.141}, "r2SCAN": {"vacuum_step_hafnia_less_silica_eV": -0.878, "slab_gap_eV": 3.776, "highest_filled_state_shares": {"O": 0.95, "Si": 0.0, "Hf": 0.05, "Y": 0.0, "Zr": 0.0}, "lowest_empty_state_shares": {"O": 0.36, "Si": 0.01, "Hf": 0.15, "Y": 0.01, "Zr": 0.48}, "threshold_shift_V": -1.507, "largest_force_left_eV_per_angstrom": 0.182, "dopants": {"Y": {"effective_coordination_number": 4.77, "oxygen_bond_angstrom": 2.233, "share_of_its_oxygens_on_Si": 0.64, "share_of_its_oxygens_on_Hf": 0.27}, "Zr": {"effective_coordination_number": 5.68, "oxygen_bond_angstrom": 2.11, "share_of_its_oxygens_on_Si": 0.33, "share_of_its_oxygens_on_Hf": 0.63}}, "Si_O_Si_bridges": 41, "oxygens_on_one_Si": 14, "O_O_bonds": 0}, "structure_from_the_learned_potentials": {"cell_angstrom": [10.5, 10.5, 29.0], "elements": "O Si Si Si O O O Si O O O Si Si O Si O Si Si Si O Si O O Si O O O Si Si O O O O O Si O O Si O O Si O O O O Si O O Si O O O O Si O Si O O O Si Si O O Si O O O O O O O O Hf O O Hf O O O O Hf O O Hf Hf O Hf O O O Hf O Hf O O O O O Hf O Hf O O O Hf O O Hf O O Hf Hf O O Hf O O O O Hf Hf O O O O Hf O Hf O O Hf O O O Hf O O O Hf O Hf O O Hf Y Zr O Zr O Zr Y O O O Zr Zr O O O O Zr O O O O O O", "tags": "11100011111001000110111001011001110001011000001100101011000001110010000121212211121221122211111221212111221211112122221122111122221211222222112111111111111111111111111", "positions_angstrom": [[4.748, 5.13, 15.499], [4.487, 3.754, 11.43], [6.338, 7.455, 9.03], [1.159, 3.825, 5.86], [6.919, 7.622, 5.876], [6.469, 1.469, 6.097], [10.088, 4.175, 9.802], [8.884, 3.633, 10.745], [5.926, 10.385, 13.092], [7.941, 0.55, 11.117], [4.084, 10.232, 11.275], [8.874, 3.632, 6.186], [10.361, 4.846, 8.361], [4.98, 7.354, 13.787], [3.841, 4.795, 5.664], [1.033, 4.197, 7.447], [7.846, 0.888, 6.775], [7.277, 1.243, 9.788], [4.721, 10.026, 9.761], [4.77, 3.497, 5.265], [6.94, 5.767, 11.566], [10.207, 0.89, 10.136], [2.697, 6.121, 14.199], [8.081, 8.376, 6.76], [1.217, 0.791, 8.097], [8.362, 4.939, 11.601], [1.856, 8.238, 7.278], [4.186, 6.506, 14.897], [0.687, 10.369, 9.348], [8.982, 2.022, 6.479], [10.392, 9.069, 8.73], [5.733, 4.734, 11.832], [5.483, 8.589, 9.817], [4.816, 6.614, 18.411], [2.26, 1.358, 6.994], [3.602, 4.779, 7.263], [3.718, 9.927, 8.488], [9.466, 1.025, 11.565], [2.317, 4.683, 5.072], [7.667, 2.849, 9.954], [4.631, 0.701, 12.532], [7.567, 8.204, 8.319], [1.594, 2.268, 5.846], [10.159, 4.002, 5.234], [4.715, 6.122, 5.342], [6.066, 3.047, 6.148], [3.202, 4.362, 12.203], [5.7, 0.828, 9.724], [0.318, 7.854, 7.753], [0.245, 6.421, 8.527], [1.675, 9.798, 10.452], [8.157, 9.908, 6.219], [3.443, 0.558, 13.633], [4.162, 3.597, 8.206], [9.446, 2.63, 11.865], [5.401, 5.331, 19.24], [7.372, 3.883, 5.624], [3.384, 2.216, 7.807], [7.768, 0.681, 8.36], [3.17, 9.232, 7.111], [5.41, 7.195, 6.352], [4.189, 3.803, 9.822], [6.812, 6.365, 10.092], [2.296, 5.654, 12.598], [5.585, 6.609, 7.867], [2.811, 0.039, 6.218], [4.796, 2.246, 12.005], [9.612, 7.793, 6.632], [8.996, 4.578, 7.508], [4.389, 8.449, 6.42], [5.712, 3.369, 7.72], [7.301, 6.957, 12.613], [4.152, 0.002, 23.5], [1.739, 8.708, 20.29], [5.624, 0.003, 22.115], [2.864, 0.024, 19.752], [2.86, 8.759, 23.872], [8.145, 7.001, 21.92], [3.892, 10.017, 16.836], [7.007, 8.709, 20.352], [9.642, 1.787, 16.771], [8.148, 3.502, 21.921], [9.498, 8.765, 20.087], [4.152, 3.502, 23.502], [6.736, 5.255, 22.406], [9.354, 5.014, 19.862], [10.329, 9.834, 14.566], [5.619, 7.003, 22.112], [0.053, 1.752, 23.923], [0.053, 8.753, 23.925], [5.924, 1.713, 18.119], [7.447, 7.715, 17.95], [8.65, 3.058, 19.695], [6.906, 1.748, 20.121], [10.231, 3.242, 18.205], [2.899, 0.003, 21.914], [5.3, 8.751, 23.928], [4.139, 8.886, 19.364], [9.404, 3.502, 23.503], [10.005, 6.877, 18.407], [1.486, 5.257, 22.401], [4.551, 2.062, 16.595], [1.898, 9.241, 14.836], [9.239, 10.253, 18.047], [1.489, 1.754, 22.399], [0.368, 7.005, 22.11], [4.18, 5.225, 20.316], [6.739, 1.752, 22.408], [4.33, 1.475, 19.408], [9.49, 1.421, 20.138], [5.101, 8.612, 17.544], [8.364, 7.04, 19.714], [5.624, 3.503, 22.115], [6.807, 5.481, 20.013], [1.488, 8.755, 22.398], [0.373, 0.004, 22.109], [0.051, 5.254, 23.925], [5.298, 5.254, 23.928], [0.793, 5.071, 12.917], [3.401, 3.214, 19.944], [9.402, 7.003, 23.502], [8.15, 10.496, 21.922], [1.64, 5.509, 20.208], [6.259, 8.81, 15.769], [9.813, 3.238, 15.425], [8.126, 10.37, 19.822], [2.897, 3.505, 21.918], [9.407, 0.0, 23.501], [8.11, 5.255, 23.876], [8.113, 1.755, 23.877], [0.356, 8.868, 18.605], [2.857, 5.258, 23.871], [1.686, 5.251, 16.585], [5.231, 3.888, 18.447], [6.738, 8.753, 22.405], [2.892, 7.012, 21.916], [0.372, 3.505, 22.11], [2.86, 1.755, 23.871], [4.149, 7.004, 23.5], [5.301, 1.752, 23.928], [0.519, 5.096, 18.62], [1.977, 1.822, 20.349], [8.11, 8.752, 23.878], [3.08, 7.089, 19.781], [9.55, 6.693, 13.253], [2.809, 0.623, 15.612], [2.465, 6.934, 11.697], [8.165, 9.089, 16.633], [10.394, 8.634, 16.447], [0.827, 4.32, 14.942], [2.199, 8.987, 12.3], [10.104, 0.35, 12.852], [8.722, 0.352, 15.585], [1.929, 7.437, 18.068], [3.626, 3.86, 16.631], [1.523, 7.359, 16.016], [0.267, 8.337, 13.091], [0.765, 0.848, 15.775], [6.537, 10.282, 18.003], [2.487, 3.78, 18.341], [6.545, 8.618, 13.805], [2.401, 2.966, 15.311], [10.458, 6.229, 15.131], [1.581, 10.434, 18.301], [7.826, 2.392, 17.784], [8.513, 8.484, 14.51], [3.734, 7.474, 16.115]]}, "structure_after_r2SCAN": {"cell_angstrom": [10.5, 10.5, 29.0], "elements": "O Si Si Si O O O Si O O O Si Si O Si O Si Si Si O Si O O Si O O O Si Si O O O O O Si O O Si O O Si O O O O Si O O Si O O O O Si O Si O O O Si Si O O Si O O O O O O O O Hf O O Hf O O O O Hf O O Hf Hf O Hf O O O Hf O Hf O O O O O Hf O Hf O O O Hf O O Hf O O Hf Hf O O Hf O O O O Hf Hf O O O O Hf O Hf O O Hf O O O Hf O O O Hf O Hf O O Hf Y Zr O Zr O Zr Y O O O Zr Zr O O O O Zr O O O O O O", "tags": "11100011111001000110111001011001110001011000001100101011000001110010000121212211121221122211111221212111221211112122221122111122221211222222112111111111111111111111111", "positions_angstrom": [[4.361, 5.096, 15.007], [4.309, 3.723, 11.412], [6.336, 7.447, 9.023], [1.159, 3.825, 5.86], [6.919, 7.622, 5.876], [6.469, 1.469, 6.097], [10.067, 4.167, 9.795], [8.855, 3.606, 10.716], [5.796, 10.498, 13.028], [7.901, 0.521, 11.079], [4.013, 10.177, 11.235], [8.874, 3.632, 6.186], [10.361, 4.846, 8.361], [4.634, 7.466, 13.425], [3.841, 4.795, 5.664], [1.033, 4.197, 7.447], [7.846, 0.888, 6.775], [7.235, 1.236, 9.769], [4.706, 10.013, 9.764], [4.77, 3.497, 5.265], [6.789, 5.652, 11.481], [10.139, 0.931, 10.033], [2.384, 6.367, 13.834], [8.081, 8.376, 6.76], [1.217, 0.791, 8.097], [8.252, 4.886, 11.554], [1.856, 8.238, 7.278], [3.903, 6.568, 14.556], [0.662, 10.386, 9.338], [8.982, 2.022, 6.479], [10.392, 9.069, 8.73], [5.622, 4.609, 11.784], [5.507, 8.588, 9.83], [4.411, 6.291, 18.023], [2.26, 1.358, 6.994], [3.602, 4.779, 7.263], [3.718, 9.927, 8.488], [9.428, 1.003, 11.476], [2.317, 4.683, 5.072], [7.636, 2.834, 9.932], [4.416, 0.675, 12.526], [7.567, 8.204, 8.319], [1.594, 2.268, 5.846], [10.159, 4.002, 5.234], [4.715, 6.122, 5.342], [6.066, 3.047, 6.148], [3.039, 4.422, 12.11], [5.661, 0.833, 9.712], [0.318, 7.854, 7.753], [0.245, 6.421, 8.527], [1.607, 9.844, 10.481], [8.157, 9.908, 6.219], [3.225, 0.366, 13.572], [4.162, 3.597, 8.206], [9.42, 2.601, 11.841], [4.942, 4.972, 18.816], [7.372, 3.883, 5.624], [3.384, 2.216, 7.807], [7.768, 0.681, 8.36], [3.17, 9.232, 7.111], [5.41, 7.195, 6.352], [4.1, 3.796, 9.801], [6.762, 6.273, 10.012], [2.039, 5.69, 12.295], [5.585, 6.609, 7.867], [2.811, 0.039, 6.218], [4.502, 2.222, 12.003], [9.612, 7.793, 6.632], [8.996, 4.578, 7.508], [4.389, 8.449, 6.42], [5.712, 3.369, 7.72], [7.049, 6.856, 12.51], [3.634, -0.31, 23.022], [1.298, 8.429, 19.817], [5.107, -0.309, 21.637], [2.543, -0.286, 19.259], [2.342, 8.447, 23.394], [7.627, 6.689, 21.443], [3.924, 10.095, 16.92], [6.513, 8.401, 19.851], [9.173, 1.651, 16.388], [7.63, 3.19, 21.444], [9.039, 8.479, 19.67], [3.634, 3.19, 23.025], [6.218, 4.943, 21.928], [8.885, 4.798, 19.429], [10.117, 9.727, 14.39], [5.102, 6.691, 21.635], [-0.465, 1.44, 23.445], [-0.465, 8.441, 23.447], [5.375, 1.288, 17.623], [6.944, 7.417, 17.494], [8.09, 2.833, 19.254], [6.427, 1.441, 19.669], [9.718, 3.072, 17.783], [2.381, -0.309, 21.436], [4.782, 8.439, 23.45], [3.743, 8.5, 19.052], [8.886, 3.19, 23.025], [9.5, 6.676, 17.962], [0.968, 4.945, 21.923], [4.107, 1.902, 16.097], [1.706, 9.166, 14.761], [8.974, 10.005, 17.68], [0.972, 1.442, 21.922], [-0.15, 6.694, 21.632], [3.711, 4.892, 19.885], [6.222, 1.44, 21.93], [3.898, 1.263, 19.041], [9.007, 1.24, 19.688], [4.936, 8.298, 17.351], [7.879, 6.787, 19.289], [5.106, 3.191, 21.638], [6.35, 5.105, 19.586], [0.971, 8.443, 21.92], [-0.145, -0.308, 21.631], [-0.467, 4.942, 23.448], [4.78, 4.942, 23.451], [0.565, 5.042, 12.581], [2.833, 2.939, 19.451], [8.884, 6.691, 23.024], [7.632, 10.184, 21.444], [1.166, 5.155, 19.761], [5.958, 8.687, 15.444], [9.401, 3.031, 14.999], [7.726, 10.139, 19.377], [2.379, 3.193, 21.441], [8.889, -0.312, 23.024], [7.593, 4.943, 23.398], [7.595, 1.443, 23.399], [-0.037, 8.57, 18.217], [2.339, 4.947, 23.394], [1.496, 5.049, 15.982], [4.749, 3.594, 17.956], [6.22, 8.441, 21.928], [2.375, 6.7, 21.438], [-0.146, 3.193, 21.632], [2.343, 1.444, 23.393], [3.631, 6.692, 23.023], [4.783, 1.44, 23.45], [0.008, 4.895, 18.191], [1.493, 1.464, 19.831], [7.593, 8.44, 23.401], [2.656, 6.752, 19.352], [9.295, 6.633, 13.028], [2.488, 0.418, 15.603], [2.197, 6.904, 11.308], [7.869, 8.862, 16.283], [10.065, 8.38, 16.077], [0.459, 4.043, 14.482], [2.135, 8.873, 12.265], [10.108, 0.24, 12.675], [8.375, 0.135, 15.246], [1.467, 7.006, 17.667], [3.255, 3.766, 16.151], [1.185, 7.13, 15.601], [0.189, 8.164, 13.078], [0.41, 0.75, 15.588], [6.373, 9.98, 17.676], [1.998, 3.534, 17.808], [6.299, 8.623, 13.526], [2.021, 2.781, 14.875], [10.08, 5.95, 14.861], [1.392, 10.005, 17.693], [7.305, 2.099, 17.343], [8.259, 8.37, 14.194], [3.52, 7.453, 15.861]]}, "run_times": ["melt and quench of 2 cells with the learned potential PET-MAD, 64 runs (167 atoms): 2,131 to 6,857 s each on 4 vCPUs (AMD EPYC, Intel Xeon).", "r²SCAN relaxation, 127 runs (167 atoms): 118 to 1,053 s each on 16 vCPUs (AMD EPYC, Intel Xeon).", "HSE06 single point, 4 runs (167 atoms): 379 to 1,100 s each on 16 vCPUs (AMD EPYC)."]}